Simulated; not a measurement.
{"formula": "Cr2Ti4O11", "space_group": "P-1", "property": "band gap and magnetic moments under pressure", "method": {"name": "r²SCAN+U (U = 1 eV on Cr and 1.4 eV on Ti), from cells of slightly less and more volume with the shape and atoms relaxed, at 0 K", "program": "dft", "known_error": "In our tests of r²SCAN on nine mostly stiff crystals without moments, the gap's dE/d ln V was on average 1.0 eV from the measured one and its dE/dP 7 meV per GPa, though a soft crystal's error per GPa can be many times that, and those tests say nothing of a magnet's slopes."}, "notes": ["The remaining notes are on the crystal's structure and ground state.", "In our tests on oxides, the gap in r²SCAN with a U missed measured ones by 0.5 eV on average, and was about as often too wide as too narrow.", "r²SCAN+U can choose the wrong magnetic order, or give one to a crystal that really has none."], "values": {"gap_slope_with_pressure_meV_per_GPa": -10.3, "gap_slope_with_log_volume_eV": 2.03, "least_direct_gap_slope_with_log_volume_eV": 1.52, "log_moment_slope_with_log_volume": 0.21, "hydrostatic_bulk_modulus_GPa": 198}, "structure": {"cell": {"a": 5.466, "b": 7.159, "c": 9.603, "alpha": 89.98, "beta": 99.09, "gamma": 108.68}, "sites": [["Cr", "2i", 0.1639, 0.1921, 0.4437], ["Cr", "2i", 0.1759, 0.6911, 0.4462], ["Ti", "2i", 0.2249, 0.6432, 0.0909], ["Ti", "2i", 0.227, 0.1405, 0.0919], ["Ti", "2i", 0.313, 0.0638, 0.7415], ["Ti", "2i", 0.3178, 0.5673, 0.7296], ["O", "2i", 0.0102, 0.4055, 0.3883], ["O", "2i", 0.0523, 0.0726, 0.2529], ["O", "2i", 0.0983, 0.8613, 0.0262], ["O", "2i", 0.1233, 0.5177, 0.895], ["O", "2i", 0.1835, 0.2964, 0.6465], ["O", "2i", 0.2176, 0.9582, 0.5371], ["O", "2i", 0.3382, 0.7597, 0.2795], ["O", "2i", 0.3624, 0.4192, 0.1522], ["O", "2i", 0.4091, 0.1993, 0.9222], ["O", "2i", 0.4379, 0.8563, 0.7999], ["O", "2i", 0.4756, 0.6665, 0.571]], "relaxed_in": "r²SCAN+U (U = 1 eV on Cr and 1.4 eV on Ti)", "starting_structure": "a calculated one from the Open Quantum Materials Database"}, "ground_state": {"method": "r²SCAN+U", "program": "dft", "energy_above_hull_meV_per_atom": 30, "band_gap_eV": 1.72, "magnetic_order": "antiferromagnetic"}, "notes_on_the_results": {"notes": ["With 2% less and more volume (steps of 0.02 in ln V), and the shape and atoms relaxed, in the same magnetic order, the pressure changes by +4.15 and −3.76 GPa, which is a bulk modulus of 198 GPa. Each 1% of volume changes a by 0.43%, b by 0.37% and c by 0.31%, and the angles too.", "The r²SCAN+U gap changes by −38 meV when squeezed and by +43 meV when stretched, so dE/d ln V is 2.03 eV and dE/dP is −10.3 meV per GPa.", "The least direct gap changes by −28 meV when squeezed and by +33 meV when stretched, so its dE/d ln V is 1.52 eV and its dE/dP is −7.7 meV per GPa.", "The integral of the spin density's size, which is 0.36 μB per atom, changes by −0.42% when squeezed and by +0.42% when stretched, so d ln m/d ln V is 0.21."]}, "run_times": {"this_property": ["r²SCAN+U relaxation in a fixed cell, 9 runs (68 atoms, 72 k-points, spin-polarised): from 3.8 min (5 steps) to 7.2 min (6 steps) on 16 vCPUs, summing to 47 min.", "r²SCAN+U single point with band energies, 3 runs (68 atoms, 72 k-points, bands at 64 k-points, spin-polarised): 1.7 to 4.2 min each on 16 vCPUs (AMD EPYC), summing to 8.3 min.", "Together these used 15 vCPU-hours."]}}